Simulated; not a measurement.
{"formula": "CaScO(BO3)", "space_group": "Pnma", "property": "lattice thermal conductivity", "of": {"temperature_K": 300}, "method": {"name": "the phonons' Boltzmann equation with three-phonon, four-phonon and isotope scattering, and wave-like tunnelling between branches, on forces from r²SCAN", "program": "The DFT code, phono3py 4.13 and FourPhonon 1.3, with our own scripts for the force constants", "known_error": "In our test of r²SCAN near 300 K on 7 crystals with such strongly damped phonons, it was typically a factor of 1.4 from the measured value, and mostly too low."}, "notes": ["The conductivity is a mean over directions, for the perfect lattice as it is at 0 K, whether or not that survives to this temperature.", "The force constants were fitted to the forces in 50 randomly displaced supercells, with Born charges found by perturbation theory with r²SCAN.", "The strongest bonds set the cubic forces' share, which says little of a loosely held atom.", "The carriers' medians are weighted by the heat that each mode carries, and that of the free path needn't be the product of the other two. These medians follow whichever modes still carry the heat, so more scattering can raise them.", "Branches are counted from the lowest at each wavevector.", "The phonons' mesh has 195 wavevectors, and a listed mode's share of the heat is that of all its equivalent wavevectors together. The modes nearest Γ also stand for the longer waves that the mesh misses, so their shares, and those of the lowest frequencies, depend on the mesh.", "Tunnelling between branches is in the conductivity, and is left out of the shares of the heat and of the medians.", "The grains' walls are taken to scatter every phonon. The values by axis within one grain have the bulk crystal's tunnelling.", "An element's sites are numbered in the order in which the structure lists them.", "Wavevectors q are in the reciprocal axes of the conventional cell.", "The remaining notes are on the crystal's structure and ground state.", "The gap in r²SCAN is typically 20 to 30% too narrow, by our tests."], "caution": "Some of these results are doubtful; see the notes after them.", "values": {"conductivity_W_per_m_K": 3.2, "conductivity_by_axis_W_per_m_K": {"a": 2.5, "b": 4.2, "c": 2.8}, "isotopically_pure_conductivity_W_per_m_K": 3.3, "conductivity_in_100_nm_grains_W_per_m_K": 2.6, "conductivity_by_axis_within_one_100_nm_grain_W_per_m_K": {"a": 2.2, "b": 3.5, "c": 2.2}, "frequency_below_which_heat_is_carried_in_100_nm_grains_cm-1": {"50%": 117, "90%": 314}, "percent_of_heat_by_the_lowest_three_branches_in_100_nm_grains": 41, "lattice_thermal_diffusivity_mm2_per_s": 1.3, "isochoric_heat_capacity_MJ_per_m3_K": 2.45, "heat_carriers": {"median_free_path_nm": 8.4, "median_speed_km_per_s": 3.4, "median_lifetime_ps": 2.3, "percent_of_heat_capacity_that_carries_half_the_heat": 0.96}, "frequency_below_which_heat_is_carried_cm-1": {"50%": 88, "90%": 283}, "percent_of_heat_by_frequency_cm-1": {"0 to 50": 27, "50 to 100": 26, "100 to 150": 19, "150 to 200": 8, "200 to 250": 6, "250 to 300": 5, "300 to 350": 3, "350 to 400": 1, "over 400": 4}, "percent_of_heat_by_branch": {"1": 23, "2": 18, "3": 12, "4": 2, "5": 4, "6": 5, "7 to 84": 36}, "modes_that_carry_the_most_heat": [{"branch": 1, "at": "q = (0, 1/13, 0)", "equivalent_wavevectors": 2, "frequency_cm-1": 26, "speed_km_per_s": 3.4, "lifetime_ps": 57, "percent_of_heat": 5.5}, {"branch": 1, "at": "q = (0, 0, 1/5)", "equivalent_wavevectors": 2, "frequency_cm-1": 24, "speed_km_per_s": 3.2, "lifetime_ps": 68, "percent_of_heat": 5.3}, {"branch": 2, "at": "q = (0, 0, 1/5)", "equivalent_wavevectors": 2, "frequency_cm-1": 37, "speed_km_per_s": 5.2, "lifetime_ps": 20, "percent_of_heat": 4.0}, {"branch": 2, "at": "q = (1/3, 0, 0)", "equivalent_wavevectors": 2, "frequency_cm-1": 56, "speed_km_per_s": 5.1, "lifetime_ps": 8.7, "percent_of_heat": 2.9}, {"branch": 2, "at": "q = (0, 1/13, 0)", "equivalent_wavevectors": 2, "frequency_cm-1": 28, "speed_km_per_s": 3.7, "lifetime_ps": 24, "percent_of_heat": 2.8}, {"branch": 2, "at": "q = (1/3, 1/13, 0)", "equivalent_wavevectors": 4, "frequency_cm-1": 61, "speed_km_per_s": 4.7, "lifetime_ps": 6.5, "percent_of_heat": 2.7}, {"branch": 2, "at": "q = (0, 1/13, 1/5)", "equivalent_wavevectors": 4, "frequency_cm-1": 46, "speed_km_per_s": 4.5, "lifetime_ps": 8.4, "percent_of_heat": 2.5}, {"branch": 3, "at": "q = (0, 1/13, 0)", "equivalent_wavevectors": 2, "frequency_cm-1": 58, "speed_km_per_s": 7.4, "lifetime_ps": 5.4, "percent_of_heat": 2.5}], "heat_capacity_weighted_anharmonic_linewidth_percent_of_frequency": 4.8, "cubic_forces_at_classical_thermal_displacements_percent_of_harmonic": 14, "four_phonon_percent_of_heat_carrying_phonons_scattering": 14, "tunnelling_percent_of_conductivity": 22}, "structure": {"cell": {"a": 10.273, "b": 3.349, "c": 9.386}, "sites": [["Ca", "4c", 0.089, 0.25, 0.1563], ["Sc", "4c", 0.1085, 0.25, 0.5733], ["B", "4c", 0.1967, 0.25, 0.8649], ["O", "4c", 0.0028, 0.25, 0.3839], ["O", "4c", 0.0636, 0.25, 0.8751], ["O", "4c", 0.2577, 0.25, 0.7339], ["O", "4c", 0.2682, 0.25, 0.9897]], "relaxed_in": "r²SCAN", "starting_structure": "a measured one from the Crystallography Open Database"}, "ground_state": {"method": "r²SCAN", "program": "dft", "energy_above_hull_meV_per_atom": 0, "magnetic_order": "none"}, "notes_on_the_results": {"notes": ["The conductivity would be 16% higher without four-phonon scattering, and unchanged in the relaxation-time approximation.", "Our own correction for the longest sound waves, which phono3py's mesh samples poorly, gives 11% of the conductivity.", "Tunnelling isn't calculated again for the mean values without four-phonon scattering, with one isotope of each element and in grains, but is held at 0.69 W/(m K).", "By the fitted force constants, the lowest optical mode at Γ is 86 cm⁻¹, moving the atoms mostly along b, with 55% of its kinetic energy on Sc and 36% on O (16% on O1 and 12% on O4); and the lowest mode of the waves that double the cell, at q = (1/2, 0, 0), is 51 cm⁻¹, moving the atoms mostly along b, with 40% of its kinetic energy on O (11% on O1 and 11% on O4), 34% on Sc and 22% on Ca.", "At 300 K its phonons are strongly damped. Heat then also shifts their frequencies, which is left out, and can change the value by a third or more.", "A separate calculation of its harmonic spectrum, by frozen waves, found no imaginary mode at its own wavevectors."]}, "run_times": {"this_property": ["Drawing of randomly displaced supercells: 2 s on 4 vCPUs (AMD EPYC).", "r²SCAN single point, 54 runs: from 12 s (112 atoms, 4 k-points) to 41 s (140 atoms, 2×2×2 k-mesh) on 16 vCPUs (AMD EPYC), summing to 15 min.", "r²SCAN DFPT permittivity and Born charges with their ground state (28 atoms, 32 k-points, further k-points of its own for the field's response): 13 s on 16 vCPUs (AMD EPYC).", "phono3py and FourPhonon, phonon Boltzmann transport with three-phonon scattering and randomly sampled four-phonon processes, after a fit of force constants to given forces (28 atoms, 195 three-phonon q-points): 7.2 min on 16 vCPUs (AMD EPYC).", "Together these used 6.0 vCPU-hours."]}}